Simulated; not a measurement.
{"formula": "K2EuIrO6", "space_group": "Fm-3m", "property": "band gap", "method": {"name": "HSE06, without phonons or spin–orbit coupling", "program": "dft", "known_error": "In our one test on a magnet of a 4d or 5d metal HSE06's gap was about 2 eV wider than the measured one, and in 44 magnetic insulators of 3d metals it missed by 0.7 eV on average."}, "notes": ["Whether the gap is direct is judged in the zone of the magnetic cell, which is twice as large as the crystal's primitive cell and folds its bands.", "HSE06 with spin–orbit coupling isn't set up here for magnets.", "Spin–orbit coupling, which is left out, splits a partly filled f shell, and may change this gap markedly.", "The remaining notes are on the crystal's structure and ground state.", "r²SCAN puts Eu's filled 4f levels too high, which narrows the gap of a compound of divalent Eu or closes it, and its volume can be 5% too small. It also binds trivalent Eu too weakly, by about 0.6 eV for each Eu atom beyond its usual error, in our test against measurement.", "Without a U, r²SCAN can turn an insulating oxide or halide with moments into a metal.", "The magnetic orders were compared without spin–orbit coupling, which is strong on Ir, and can change which is lowest.", "r²SCAN can give a metal moments that are too large, or that the real one lacks, and can choose the wrong order."], "caution": "Some of these results are doubtful; see the notes after them.", "values": {"band_gap_eV": 0.42, "gap_type": "indirect", "least_direct_gap_eV": 0.6, "band_gap_with_spin_orbit_eV": null}, "structure": {"cell": {"a": 8.325}, "sites": [["K", "8c", 0.25, 0.25, 0.25], ["Eu", "4a", 0, 0, 0], ["Ir", "4b", 0.5, 0.5, 0.5], ["O", "24e", 0.2731, 0, 0]], "relaxed_in": "r²SCAN", "starting_structure": "a guess, made by putting other elements into another crystal's structure, and relaxing or resizing it with learned potentials"}, "ground_state": {"method": "r²SCAN", "program": "dft", "energy_above_hull_meV_per_atom": 3, "band_gap_eV": 0.0, "band_gap_with_spin_orbit_eV": 0.0, "magnetic_order": "antiferromagnetic"}, "notes_on_the_results": {"notes": ["HSE06's state is the lower of two that were found with the d or f orbitals filled differently, by 10 meV per atom.", "HSE06 can hold up moments and open a false gap in a compound of a 4d or 5d metal that is really a metal, as many ruthenates and molybdates are.", "The remaining notes are on the crystal's structure and ground state.", "Its Eu has a moment of about 6 μB, which marks it as trivalent, or nearly so. The real trivalent ion has no moment in its ground state, since its orbital moment, which is left out here, cancels its spin. r²SCAN also puts its one empty majority-spin 4f level at or just above the Fermi level, which closes any real gap or makes it far too narrow.", "In its magnetic order, a distortion shifts atoms by up to 0.01 Å, which is averaged out in the structure that is given."]}, "run_times": {"this_property": ["HSE06 single point with band energies (20 atoms, 64 k-points, bands at 2 k-points, spin-polarised): 12 min on 16 vCPUs (Intel Xeon).", "PBEsol+U single point, 5 runs (20 atoms, 8 k-points, spin-polarised): 13 to 93 s each on 4 vCPUs (Intel Xeon), summing to 2.8 min.", "PBEsol+U search for the lowest filling of the orbitals (20 atoms, 8 k-points, spin-polarised, light settings): 2.5 min on 4 vCPUs (Intel Xeon).", "HSE06 single point with band energies, 2 runs (20 atoms, 64 k-points, spin-polarised): 2.2 min (bands at 2 k-points) and 2.8 min (bands at 8 k-points) on 32 vCPUs (Intel Xeon).", "Together these used 6.3 vCPU-hours."]}}